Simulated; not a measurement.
{"series": "O in conducting borides, oxides and phosphides, between the sites", "what_changes": "the host", "about": "These values are gathered from the members' own records, and the series may have further members that aren't given here. A pair of members is compared in the methods that have both. The methods disagree on it if two put it in opposite orders, each by more than any stated margin, and it's otherwise too close to tell if one is within that margin. Signs are counted likewise. A percentage is null where the mean size is within the margin. Agreement between methods doesn't show that they're right.", "quantities": [{"quantity": "the static solution energy from the guest's element, in eV", "methods_and_checks": ["The guest's element is taken as O₂ gas. Calculated in VASP, in an ideal crystal, at r²SCAN's structures, which began from learned potentials' searches. The other methods are single points. We found no sound measurement for this sort of guest and host, so these values are unchecked."], "members": [{"member": "TiB₂", "r²SCAN": 2.44, "r²SCAN+rVV10": 2.34, "PBEsol": 2.36, "RPBE": 2.79}, {"member": "ZrB₂", "r²SCAN": 1.28, "r²SCAN+rVV10": 1.21, "PBEsol": 1.36, "RPBE": 1.78}, {"member": "NbB₂", "note": "Its own record lists a doubt.", "r²SCAN": 1.66, "r²SCAN+rVV10": 1.6, "PBEsol": 1.84, "RPBE": 2.14}, {"member": "MoP", "r²SCAN": 0.24, "r²SCAN+rVV10": 0.14, "PBEsol": 0.31, "RPBE": 0.78}, {"member": "HfB₂", "r²SCAN": 1.86, "r²SCAN+rVV10": 1.77, "PBEsol": 1.85, "RPBE": 2.28}, {"member": "TaB₂", "note": "Its own record lists a doubt.", "r²SCAN": 1.5, "r²SCAN+rVV10": 1.42, "PBEsol": 1.67, "RPBE": 1.89}], "agreement": {"margin": 0.03, "all methods": {"on_each_member's_sign": {"agree": 6, "disagree": 0}, "on_each_pair's_order": {"agree": 14, "disagree": 0, "too_close_to_tell": 1}}, "r²SCAN+rVV10 against r²SCAN": {"on_each_member's_sign": {"agree": 6, "disagree": 0}, "on_each_pair's_order": {"agree": 15, "disagree": 0}, "mean_difference": -0.0833, "mean_absolute_difference_as_percent_of_the_mean_size": 5.6, "mean_absolute_difference_in_changes_between_members_as_percent_of_their_mean_size": 2.3}, "PBEsol against r²SCAN": {"on_each_member's_sign": {"agree": 6, "disagree": 0}, "on_each_pair's_order": {"agree": 14, "disagree": 0, "too_close_to_tell": 1}, "mean_difference": 0.0683, "mean_absolute_difference_as_percent_of_the_mean_size": 6.6, "mean_absolute_difference_in_changes_between_members_as_percent_of_their_mean_size": 14.3}, "RPBE against r²SCAN": {"on_each_member's_sign": {"agree": 6, "disagree": 0}, "on_each_pair's_order": {"agree": 15, "disagree": 0}, "mean_difference": 0.447, "mean_absolute_difference_as_percent_of_the_mean_size": 29.8, "mean_absolute_difference_in_changes_between_members_as_percent_of_their_mean_size": 10.4}}}, {"quantity": "the static migration barrier in the easiest direction, in eV", "methods_and_checks": ["Calculated in VASP, in an ideal crystal, at r²SCAN's structures, which began from learned potentials' searches. The other methods are single points. A check against measurements of B, C, N or O in compounds had too few cases for a verdict."], "members": [{"member": "TiB₂", "note": "With vacancies in equilibrium, r²SCAN has at most about 10^-1 of the guests as interstitials at 400 °C.", "r²SCAN": 0.78, "r²SCAN+rVV10": 0.79, "PBEsol": 0.76, "RPBE": 0.74}, {"member": "ZrB₂", "r²SCAN": 1.07, "r²SCAN+rVV10": 1.05, "PBEsol": 0.98, "RPBE": 1.01}, {"member": "NbB₂", "note": "With vacancies in equilibrium, r²SCAN has at most about 10^-7 of the guests as interstitials at 400 °C. Its own record lists a doubt.", "r²SCAN": 0.97, "r²SCAN+rVV10": 0.94, "PBEsol": 0.87, "RPBE": 0.89}, {"member": "MoP", "r²SCAN": 2.33, "r²SCAN+rVV10": 2.38, "PBEsol": 2.25, "RPBE": 2.12}, {"member": "HfB₂", "note": "With vacancies in equilibrium, r²SCAN has at most about 10^-1 of the guests as interstitials at 400 °C.", "r²SCAN": 1.05, "r²SCAN+rVV10": 1.05, "PBEsol": 0.99, "RPBE": 0.97}, {"member": "TaB₂", "note": "With vacancies in equilibrium, r²SCAN has at most about 10^-9 of the guests as interstitials at 400 °C. Its own record lists a doubt.", "r²SCAN": 0.91, "r²SCAN+rVV10": 0.9, "PBEsol": 0.83, "RPBE": 0.84}], "agreement": {"margin": 0.03, "all methods": {"on_each_member's_sign": {"agree": 6, "disagree": 0}, "on_each_pair's_order": {"agree": 14, "disagree": 0, "too_close_to_tell": 1}}, "r²SCAN+rVV10 against r²SCAN": {"on_each_member's_sign": {"agree": 6, "disagree": 0}, "on_each_pair's_order": {"agree": 14, "disagree": 0, "too_close_to_tell": 1}, "mean_difference": 0.0, "mean_absolute_difference_as_percent_of_the_mean_size": 1.7, "mean_absolute_difference_in_changes_between_members_as_percent_of_their_mean_size": 6.0}, "PBEsol against r²SCAN": {"on_each_member's_sign": {"agree": 6, "disagree": 0}, "on_each_pair's_order": {"agree": 14, "disagree": 0, "too_close_to_tell": 1}, "mean_difference": -0.0717, "mean_absolute_difference_as_percent_of_the_mean_size": 6.0, "mean_absolute_difference_in_changes_between_members_as_percent_of_their_mean_size": 5.9}, "RPBE against r²SCAN": {"on_each_member's_sign": {"agree": 6, "disagree": 0}, "on_each_pair's_order": {"agree": 14, "disagree": 0, "too_close_to_tell": 1}, "mean_difference": -0.09, "mean_absolute_difference_as_percent_of_the_mean_size": 7.6, "mean_absolute_difference_in_changes_between_members_as_percent_of_their_mean_size": 11.1}}}, {"quantity": "log₁₀ of a lone interstitial's diffusivity in m²/s, in the fastest direction at 400 °C, by transition-state theory with the guest's own vibrations", "methods_and_checks": ["Calculated in VASP, in an ideal crystal, at r²SCAN's structures, which began from learned potentials' searches. The other methods are single points. A check against measurements of B, C, N or O in compounds had too few cases for a verdict."], "members": [{"member": "TiB₂", "note": "With vacancies in equilibrium, r²SCAN has at most about 10^-1 of the guests as interstitials at 400 °C.", "r²SCAN": -12.5, "r²SCAN+rVV10": -12.6, "PBEsol": -12.4, "RPBE": -12.2}, {"member": "ZrB₂", "r²SCAN": -14.9, "r²SCAN+rVV10": -14.8, "PBEsol": -14.1, "RPBE": -14.4}, {"member": "NbB₂", "note": "With vacancies in equilibrium, r²SCAN has at most about 10^-7 of the guests as interstitials at 400 °C. Its own record lists a doubt.", "r²SCAN": -14.0, "r²SCAN+rVV10": -13.9, "PBEsol": -13.3, "RPBE": -13.4}, {"member": "MoP", "r²SCAN": -23.1, "r²SCAN+rVV10": -23.4, "PBEsol": -22.3, "RPBE": -21.4}, {"member": "HfB₂", "note": "With vacancies in equilibrium, r²SCAN has at most about 10^-1 of the guests as interstitials at 400 °C.", "r²SCAN": -13.8, "r²SCAN+rVV10": -13.8, "PBEsol": -13.3, "RPBE": -13.2}, {"member": "TaB₂", "note": "With vacancies in equilibrium, r²SCAN has at most about 10^-9 of the guests as interstitials at 400 °C. Its own record lists a doubt.", "r²SCAN": -13.6, "r²SCAN+rVV10": -13.5, "PBEsol": -13.0, "RPBE": -13.0}], "agreement": {"margin": 0.3, "all methods": {"on_each_member's_sign": {"agree": 6, "disagree": 0}, "on_each_pair's_order": {"agree": 12, "disagree": 0, "too_close_to_tell": 3}}, "r²SCAN+rVV10 against r²SCAN": {"on_each_member's_sign": {"agree": 6, "disagree": 0}, "on_each_pair's_order": {"agree": 13, "disagree": 0, "too_close_to_tell": 2}, "mean_difference": -0.0167, "mean_absolute_difference_as_percent_of_the_mean_size": 0.8, "mean_absolute_difference_in_changes_between_members_as_percent_of_their_mean_size": 4.7}, "PBEsol against r²SCAN": {"on_each_member's_sign": {"agree": 6, "disagree": 0}, "on_each_pair's_order": {"agree": 12, "disagree": 0, "too_close_to_tell": 3}, "mean_difference": 0.583, "mean_absolute_difference_as_percent_of_the_mean_size": 3.8, "mean_absolute_difference_in_changes_between_members_as_percent_of_their_mean_size": 7.9}, "RPBE against r²SCAN": {"on_each_member's_sign": {"agree": 6, "disagree": 0}, "on_each_pair's_order": {"agree": 13, "disagree": 0, "too_close_to_tell": 2}, "mean_difference": 0.717, "mean_absolute_difference_as_percent_of_the_mean_size": 4.7, "mean_absolute_difference_in_changes_between_members_as_percent_of_their_mean_size": 12.8}}}]}